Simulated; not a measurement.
{"formula": "LaY3Pd12", "space_group": "P4/mmm", "property": "plasma frequency and Fermi velocity", "method": {"name": "r²SCAN", "program": "The DFT code and BoltzTraP2 26.3.1", "known_error": "In our tests on 28 metals, its plasma frequencies missed the measured ones by 13% in the median and were mostly too high, most of all in the magnets Fe and FeSn, at 1.7 and 2.6 times the measured."}, "notes": ["BoltzTraP2 interpolated the bands from 198 irreducible k-points. The sums over the Fermi surface are at 300 K, without spin–orbit coupling. The plasma frequency is Drude's, unscreened. All electrons are taken to have one mean free path λ, which isn't calculated. Correlations that make electrons heavier are left out."], "structure": {"cell": {"a": 4.121, "c": 16.49}, "sites": [["La", "1a", 0, 0, 0], ["Y", "1b", 0, 0, 0.5], ["Y", "2g", 0, 0, 0.2538], ["Pd", "1c", 0.5, 0.5, 0], ["Pd", "1d", 0.5, 0.5, 0.5], ["Pd", "2h", 0.5, 0.5, 0.2526], ["Pd", "4i", 0, 0.5, 0.1299], ["Pd", "4i", 0, 0.5, 0.3765]], "relaxed_in": "r²SCAN", "starting_structure": "a calculated one from the Alexandria database"}, "values": {"plasma_frequency_eV": 4.23, "rms_fermi_velocity_1e5_m_per_s": 6.79, "resistivity_times_mean_free_path_1e-16_ohm_m2": 19.2, "lowest_plasma_frequency_eV": 4.17, "highest_plasma_frequency_eV": 4.26, "resistivity_times_mean_free_path_along_best_axis_1e-16_ohm_m2": 18.1, "resistivity_times_mean_free_path_along_worst_axis_1e-16_ohm_m2": 21.9}, "ground_state": {"method": "r²SCAN", "program": "dft", "energy_above_hull_meV_per_atom": 1, "magnetic_order": "none"}, "notes_on_the_results": {"notes": ["The plasma frequency is 4.26 eV in the ab plane and 4.17 along c, with a root mean square of 4.23. On their own k-mesh, these sums have 0.26 states per eV and atom at the Fermi level.", "The resistivity times λ is 18.1 × 10⁻¹⁶ Ω m² in the ab plane and 21.9 along c, with a harmonic mean of 19.2."]}, "run_times": {"this_property": ["r²SCAN single point with band energies, 5 runs (16 atoms, 196 k-points): from 21 s (bands at 40 k-points) to 71 s (bands at 320 k-points) on 16 vCPUs (Intel Xeon), summing to 3.6 min.", "BoltzTraP2, band interpolation and Boltzmann transport, 3 runs (16 atoms, 9 bands): from 14 s (84 irreducible k-points) to 16 s (40 irreducible k-points) on 4 vCPUs (AMD EPYC), summing to 44 s.", "Together these used 60 vCPU-minutes."]}}